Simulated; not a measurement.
{"formula": "Na3Al(PO4)2", "space_group": "C2/m", "property": "electric field gradients and quadrupole couplings", "method": {"name": "r²SCAN", "program": "dft", "known_error": "In our tests on 74 crystals, 83 quadrupole couplings of various elements lay typically 10% from the measured ones, and within 25% four times in five, though small ones can be far off."}, "notes": ["The gradients are for atoms at rest. Vzz is the tensor's principal value of largest size. A coupling is the size of eQVzz/h, for the isotope's tabulated quadrupole moment Q (Stone, IAEA, INDC(NDS)-0833, 2021). A site's number counts its element's sites in the structure's order.", "The remaining notes are on the crystal's structure and ground state.", "The gap in r²SCAN is typically 20 to 30% too narrow, by our tests."], "values": {"sites": {"Na1": {"Vzz_1e21_V_per_m2": -1.78, "asymmetry": 0.53, "isotope": "23Na", "quadrupole_coupling_size_MHz": 4.49, "highest_NQR_line_MHz": 2.35}, "Na2": {"Vzz_1e21_V_per_m2": -1.38, "asymmetry": 0.49, "isotope": "23Na", "quadrupole_coupling_size_MHz": 3.47, "highest_NQR_line_MHz": 1.81}, "Al": {"Vzz_1e21_V_per_m2": -1.01, "asymmetry": 0.6, "Vzz_axis": "towards a neighbouring O", "isotope": "27Al", "quadrupole_coupling_size_MHz": 3.58, "highest_NQR_line_MHz": 1.01}, "P": {"Vzz_1e21_V_per_m2": -2.2, "asymmetry": 0.05}, "O1": {"Vzz_1e21_V_per_m2": 10.4, "asymmetry": 0.22, "isotope": "17O", "quadrupole_coupling_size_MHz": 6.46, "highest_NQR_line_MHz": 1.92}, "O2": {"Vzz_1e21_V_per_m2": 7.8, "asymmetry": 0.11, "isotope": "17O", "quadrupole_coupling_size_MHz": 4.83, "highest_NQR_line_MHz": 1.45}, "O3": {"Vzz_1e21_V_per_m2": 9.71, "asymmetry": 0.18, "isotope": "17O", "quadrupole_coupling_size_MHz": 6.01, "highest_NQR_line_MHz": 1.79}}}, "structure": {"cell": {"a": 8.299, "b": 5.211, "c": 6.972, "beta": 90.69}, "sites": [["Na", "2a", 0, 0, 0], ["Na", "4i", 0.3057, 0, 0.7713], ["Al", "2c", 0, 0, 0.5], ["P", "4i", 0.3464, 0, 0.2862], ["O", "4i", 0.2196, 0, 0.4441], ["O", "4i", 0.2673, 0, 0.0905], ["O", "8j", 0.0439, 0.2581, 0.6935]], "relaxed_in": "r²SCAN", "starting_structure": "a calculated one, made by putting other elements into a structure from the Materials Project or the Crystallography Open Database and relaxing it with the learned potential PET-OMat"}, "ground_state": {"method": "r²SCAN", "program": "dft", "energy_above_hull_meV_per_atom": 0, "magnetic_order": "none"}, "notes_on_the_results": {"notes": ["By Löwdin's projections, Al's p orbital along the axis of Vzz holds 0.43 electrons, and the two across it 0.43 each on average. These counts move charge from anions to cations, so they compare only between sites with like neighbours, and to about 0.03 electron. In our tests an imbalance of under 0.2 electron followed the gradient poorly."]}, "run_times": {"this_property": ["r²SCAN single point with electric field gradients (14 atoms, 240 k-points): 19 s on 4 vCPUs (Intel Xeon).", "r²SCAN single point (14 atoms, 240 k-points): 31 s on 4 vCPUs (Intel Xeon).", "Together these used 3.3 vCPU-minutes."]}}